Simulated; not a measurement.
{"formula": "La2Mg4RuIr", "space_group": "Amm2", "property": "Mössbauer parameters", "of": {"nucleus": "99Ru"}, "method": {"name": "r²SCAN", "program": "dft", "known_error": "In our tests its isomer shifts missed 11 measured ones by 0.06 mm/s on average, of a range of 1.9."}, "notes": ["The parameters are for atoms at rest. Velocities are for the γ ray of 89.4 keV. The coupling is eQVzz, for the excited level's tabulated quadrupole moment Q of +231 mb (Stone, IAEA, INDC(NDS)-0833, 2021).", "The isomer shift is against Ru metal, from the density at the nucleus by a straight line that is fitted to the measured shifts of 11 sites. Four of those are complex ions, which we calculated in salts of our own choice. We haven't compared this nucleus's calculated couplings with measured ones.", "Spin–orbit coupling is left out, which can move the gradients at and beside Ir. In our tests it moved some heavy elements' by next to nothing, and Bi's in Bi₂Se₃ by over half."], "caution": "The crystal's structure or ground state is in some doubt; see the notes after the results.", "structure": {"cell": {"a": 8.131, "b": 4.445, "c": 10.23}, "sites": [["La", "2a", 0, 0, 0], ["La", "2b", 0.5, 0, 0.1014], ["Mg", "4c", 0.1968, 0, 0.7064], ["Mg", "4c", 0.3061, 0, 0.3834], ["Ru", "2a", 0, 0, 0.2348], ["Ir", "2b", 0.5, 0, 0.8302]], "relaxed_in": "r²SCAN", "starting_structure": "a calculated one from the Open Quantum Materials Database"}, "values": {"sites": {"Ru": {"isomer_shift_mm_per_s": -0.22, "quadrupole_coupling_mm_per_s": 0.91, "Vzz_1e21_V_per_m2": 11.8, "asymmetry": 0.31, "Vzz_axis": "along c (towards a neighbouring La)"}}}, "ground_state": {"method": "r²SCAN", "program": "dft", "energy_above_hull_meV_per_atom": 23, "magnetic_order": "none"}, "notes_on_the_results": {"notes": ["By Löwdin's projections, Ru's d orbitals hold 7.91 electrons, and dxy + dx²−y² − (dxz + dyz)/2 − dz² is +0.24, with z along the axis of Vzz. These counts move charge from anions to cations, so they compare only between sites with like neighbours, and to about 0.03 electron. A positive imbalance makes Vzz more positive, but uneven p orbitals, which aren't counted, often outweigh it.", "The remaining notes are on the crystal's structure and ground state.", "The crystal's relaxation moved far from the starting structure."]}, "run_times": {"this_property": ["r²SCAN single point with electric field gradients, 2 runs (8 atoms): 21 s (1,024 k-points) and 34 s (2,160 k-points) on 16 vCPUs (AMD EPYC).", "r²SCAN single point (8 atoms, 480 k-points): 31 s on 4 vCPUs (AMD EPYC).", "Together these used 17 vCPU-minutes."]}}